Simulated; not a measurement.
{"step": "AlFI2* → AlFI* + I*", "face": "NiAl(100)", "about": "Part of a network of reactions for the thermal atomic layer deposition of NiAl on itself. The slab was cut from the crystal at rev-vdW-DF2's lattice (a = 2.881 Å), and is 8.6 Å thick, with its lowest 57% of atoms held and Al outermost. In rev-vdW-DF2 its surface energy is 26% above that of the lowest face that was tried, (110), at chemical potentials midway between those of the film's equilibria with its two neighbouring solids. In rev-vdW-DF2's tests of this slab with Cl, CO and an adatom, a finer k-mesh than the energies' moved an energy of adsorption by up to 0.02 eV (1.4%), a wider cell (where the site was the same) by 0.007 eV (0.4%), and more held layers by 0.03 eV (1.9%), where the percentages are of those energies' mean size.", "method": "Plane-wave PAW DFT in our DFT code. rev-vdW-DF2 made the structures and vibrations, from starts that learned potentials proposed, and r²SCAN+rVV10, optB88-vdW and RPBE are single points on those structures. optB88-vdW is close kin to rev-vdW-DF2, so their agreement shows little, and RPBE has no dispersion, so it binds large fragments too weakly. A star marks what is adsorbed. Each fragment is alone in its cell on a clean face, where a film that grows is crowded and rough. Energies are electronic, with no zero-point energy unless they say so. The slab is Al48Ni36, with its lowest 48 atoms held, in a cell of 1.00 nm² by 27.5 Å, with a dipole correction. Its k-mesh is 2×2 shifted for structures and 3×3 shifted for energies, which are extrapolated from a Gaussian smearing of 0.2 eV. Each energy had a search for lower electronic states. rev-vdW-DF2's also tested for a magnet, and the other methods have spin only where it found one. Wavenumbers are with the slab held still, so by the reduced mass the stretch of a bond to one of its atoms is too low, by up to about half where that atom is much the lighter. Reactants and products are each at their lowest found, and apart, from runs that aren't among those timed here. Free molecules and solids were relaxed in rev-vdW-DF2 too, in cells and meshes of their own, and each method has one cutoff for them and the slab. Atoms count as bonded within 1.22 times the sum of their covalent radii plus 0.1 Å, and hollows of different stacking aren't told apart.", "search": "The learned potential PET-MAD began 18 scans and 40 guesses with the bonds half made, and refined the lowest, which it also tried at 24 other places. Another learned potential climbed from 32 copies of the lowest tops. DFT tried 3 of the lowest paths, and a lower one may exist. Moves between sites and conformers are taken to be faster than the step. One calculator jumped between all these structures, which is the likely cause of any warning on its trajectory's energy.", "known_errors": ["Against 15 barriers of small molecules on Ru, Rh, Ir and NiAl, derived from measurements (three are those of functionals that match molecular beams, one of them RPBE), the mean absolute error was 0.41 eV (46% of the mean size) in rev-vdW-DF2, 0.50 (55%) in r²SCAN+rVV10, 0.35 (39%) in optB88-vdW and 0.16 (18%) in RPBE. On average rev-vdW-DF2 put the 7 from the gas 0.56 eV (77%) too low, the 5 splittings on the surface 0.29 eV (31%) too low and the 3 recombinations 0.28 eV (22%) too high. In rev-vdW-DF2, 29 differences between them of over 0.2 eV (0.87 on average) were 58% off, and 86% had the right sign. So rev-vdW-DF2 missed our pass mark (0.2 eV and 25%, with differences under 50% off and 85% right in sign). RPBE met it. Trends between faces are barely tested. No measured case had a halogen, a precursor or a large ligand, or was on Mo or a silicide.", "In all 26 whole reactions that were checked against tabulated enthalpies (of metal halides, carbonyls and RuO₄), all four methods put the way from the gaseous precursor to the film too far uphill, by a mean 1.6 to 1.9 eV a molecule (47% to 57% of the mean size). Their spread doesn't show this error, and how it's shared among the steps is unknown.", "A random 162 steps were searched again on PET-MAD alone, about three times as hard and from another seed. In rev-vdW-DF2 its top was over 0.1 eV lower (about 14% of a typical barrier) in 24, and that much higher in 11. Only 10 of the lower ones were converged saddles that lead to the products, and those were at most 0.5 eV lower.", "As a test of the program alone, VASP made r²SCAN+rVV10 single points on the same structures for 1099 steps of smaller fragments without spin. Its barriers differed from our DFT code's by a mean 0.004 eV (0.6% of their mean size), and by at most 0.03."], "outcome": "On the lowest proposed path DFT found no saddle, and its start relaxed straight to the products. The top is no stationary point: DFT relaxed it with its reacting coordinates held where PET-MAD's path was highest, and with springs on any other bond within the adsorbate that was about to part.", "top_above_the_reactants_eV": {"r²SCAN+rVV10": -0.09, "optB88-vdW": -0.01}, "top_above_the_free_molecule_eV": {"rev-vdW-DF2": -3.05, "r²SCAN+rVV10": -3.24, "optB88-vdW": -3.06, "RPBE": -2.09, "range": "1.15 eV, 40% of their mean size (0.19 eV without RPBE)", "signs": "agree"}, "reaction_energy_eV": {"rev-vdW-DF2": -0.16, "r²SCAN+rVV10": -0.16, "optB88-vdW": -0.14, "RPBE": -0.22, "range": "0.08 eV, 47% of their mean size (0.02 eV without RPBE)", "signs": "agree"}, "rates": {"about": "By transition-state theory, at kT/h over the highest in free energy of the top and the two sides, with no tunnelling, diffusion or count of equivalent paths. Where two fragments meet, a constant is per site, and is to be multiplied by both coverages. The adsorbate's atoms vibrate harmonically on a rigid slab, with imaginary modes and those under 50 cm⁻¹ raised to that, which understates the entropy of what is loosely bound.", "°C": [200, 300, 400], "forward": {"rev-vdW-DF2_zero_point_change_to_the_top_eV": -0.01, "rev-vdW-DF2_prefactor_over_the_top_at_300_°C_per_s": "3.2e+12", "log10_rate_constant_per_s": {"rev-vdW-DF2": [13.0, 13.1, 13.0], "r²SCAN+rVV10": [13.0, 13.1, 13.1], "optB88-vdW": [12.7, 12.7, 12.7], "RPBE": [13.0, 13.0, 12.9], "range": [0.3, 0.4, 0.4], "range_without_RPBE": [0.3, 0.4, 0.4]}}, "backward": {"rev-vdW-DF2_zero_point_change_to_the_top_eV": -0.01, "rev-vdW-DF2_prefactor_over_the_top_at_300_°C_per_s": "1.7e+12", "log10_rate_constant_per_s": {"rev-vdW-DF2": [10.9, 11.3, 11.4], "r²SCAN+rVV10": [11.0, 11.4, 11.6], "optB88-vdW": [10.9, 11.2, 11.3], "RPBE": [10.4, 10.8, 11.0], "range": [0.6, 0.6, 0.6], "range_without_RPBE": [0.1, 0.2, 0.3]}}, "from_the_gas": {"about": "Of an ideal gas that is trapped at every collision, and then either leaves or takes this step, on 15 sites a nm².", "collisions_per_site_and_s_at_10_Pa": [4700.0, 4200.0, 3900.0], "log10_chance_per_collision": {"rev-vdW-DF2": [0.0, 0.0, 0.0], "r²SCAN+rVV10": [0.0, 0.0, 0.0], "optB88-vdW": [0.0, 0.0, 0.0], "RPBE": [0.0, 0.0, 0.0], "range": [0.0, 0.0, 0.0], "range_without_RPBE": [0.0, 0.0, 0.0]}}}, "in_rev-vdW-DF2": {"apart": {"AlFI2*": "Al to 1 Al; I to 1 Al (×2)", "AlFI*": "Al to 2 Al; I to 1 Al", "I*": "I to 2 Al"}, "along_the_path": {"top": {"eV_against_the_top_on_the_structures_mesh": 0.0, "parting_Al1–I4_Å": 3.82, "bonded": "Al to 2 Al; I to 1 Al; I to 2 Al"}, "after": {"eV_against_the_top_on_the_structures_mesh": 0.0, "parting_Al1–I4_Å": 3.69, "bonded": "Al to 2 Al; I to 1 Al; I to 2 Al"}}, "at_the_top": {"bonds_to_the_slab_Å": {"Al1–Al(s)": [2.63, 2.68], "I3–Al(s)": [2.71], "I4–Al(s)": [2.78, 2.79]}, "own_bonds_Å": {"Al1–F2": 1.68, "Al1–I3": 2.78}, "bader_charge_e": -1.41, "bader_charges_e": {"Al1": 0.9, "F2": -0.89, "I3": -0.73, "I4": -0.7}, "work_function_eV": {"clean": 4.22, "with_it": 4.83}, "largest_move_of_a_slab_atom_Å": 0.18, "wavenumbers_cm-1": "27 37 43 48 59 93 110 124 128 159 237 768", "structure_Å": "Al1 0.00 0.00 2.15; F2 -0.55 -0.12 3.72; I3 2.73 0.01 2.68; I4 -3.13 2.17 2.41; Al(s) 0.16 1.69 0.06; Al(s) -1.33 -0.71 -0.01; Al(s) 2.57 0.14 -0.02; Al(s) -2.27 3.29 0.01; Al(s) -3.81 0.94 0.00"}}, "notes": ["No barrier was sought between the gas and its adsorbed state.", "In rev-vdW-DF2, r²SCAN+rVV10, RPBE the top lies below the reactants or the products, so the barrier is only the rise to the higher of those."], "run_times": ["a search for a fragment's poses with the learned potential PET-MAD (88 atoms): 355 s on 16 vCPUs (Intel Xeon).", "a search for a step's saddles with the learned potential PET-MAD (88 atoms): 596 s on 16 vCPUs (AMD EPYC).", "rev-vdW-DF2 search for a saddle and its ends in our DFT code, with the learned potential PET-MAD choosing the steps, 2 runs (88 atoms): 119 to 939 s each on 16 vCPUs (AMD EPYC).", "rev-vdW-DF2 relaxation of a slab in our DFT code (84 atoms): 53 s on 16 vCPUs (Intel Xeon).", "rev-vdW-DF2 single point on a slab in our DFT code, with a search for lower electronic states, 3 runs (84 to 88 atoms): 37 to 289 s each on 16 vCPUs (AMD EPYC, Intel Xeon).", "r²SCAN+rVV10 single point on a slab in our DFT code, with a search for lower electronic states, 2 runs (84 to 88 atoms): 130 to 199 s each on 16 vCPUs (AMD EPYC, Intel Xeon).", "optB88-vdW single point on a slab in our DFT code, with a search for lower electronic states, 2 runs (84 to 88 atoms): 73 to 90 s each on 16 vCPUs (Intel Xeon).", "RPBE single point on a slab in our DFT code, with a search for lower electronic states, 2 runs (84 to 88 atoms): 44 to 49 s each on 16 vCPUs (Intel Xeon).", "searches for saddles and their ends with a learned potential, and not DFT (88 atoms): 15 s on one shared H100.", "rev-vdW-DF2 force constants of an adsorbate by finite differences in our DFT code (88 atoms): 241 s on 16 vCPUs (AMD EPYC)."]}